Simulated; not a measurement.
{"formula": "BaLaMnN4", "space_group": "P2_1/m", "property": "relaxed structure and formation energy", "method": {"name": "r²SCAN", "program": "dft", "known_error": "On compounds other than oxides and halides in our tests, it missed measured formation enthalpies by 0.06 eV per atom and volumes by 1.6% on average. Its competing phases and elements may have used any of our builds. Put on one zero, their energies agreed within 0.13 meV per atom in nine of ten, but about one magnetic run in fifty ended in another state."}, "notes": ["A learned potential took the relaxation's first steps, and DFT finished it. No distortion of lower symmetry was looked for, except any that an order of spins or orbitals brings, so the crystal may be unstable against one.", "The hull is built from a list of measured and predicted phases of these elements, in the same method. Most of those were relaxed by a learned potential and then loosely by DFT, which in a few left the potential's cell as it was.", "In our tests the cohesive energies of 22 transition metals missed by 0.4 eV per atom on average, and a compound carries its elements' errors in proportion.", "A label such as N1 counts that element's sites, in the structure's order.", "Our list of phases has no other structure of this formula, so none was compared.", "The gap in r²SCAN is typically 20 to 30% too narrow, by our tests."], "values": {"formation_energy_eV_per_atom": -0.924, "energy_above_hull_meV_per_atom": 36, "cohesive_energy_eV_per_atom": 4.97, "band_gap_eV": 1.34, "gap_is_direct": false, "least_direct_gap_eV": 1.48, "density_g_per_cm3": 5.44, "volume_Å3_per_atom": 16.87, "magnetic_order": "none", "dimensions_of_bonding": 3, "is_polar": false, "nearest_neighbours_Å": {"Mn–N": 1.67, "La–N": 2.49, "Ba–N": 2.76}, "neighbours": {"Ba": "8 N at 2.76 to 3.07 Å", "La": "8 N at 2.49 to 2.92 Å, 4 Mn (1 at 3.09, 1 at 3.16 and 2 at 3.28 Å), 2 Ba at 3.70 and 3.83 Å and 2 La at 3.85 Å [1 more N at 3.52 Å]", "Mn": "4 N (2 at 1.67, 1 at 1.68 and 1 at 1.69 Å) and 4 La (1 at 3.09, 1 at 3.16 and 2 at 3.28 Å) [MnN₄ tetrahedron]", "N1": "1 Mn at 1.68 Å, 3 La (1 at 2.52 and 2 at 2.92 Å) and 1 Ba at 3.07 Å", "N2": "1 Mn at 1.69 Å, 1 La at 2.49 Å and 3 Ba (2 at 2.93 and 1 at 2.98 Å)", "N3": "1 Mn at 1.67 Å, 2 La at 2.51 and 2.75 Å and 2 Ba at 2.76 and 3.03 Å"}, "shortest_distances_of_other_pairs_Å": {"Ba–Mn": 3.4}, "lowest_mixture_of_other_formulas": [{"formula": "La2MnN4", "space_group": "Pnma", "share_of_atoms": 0.5, "formation_energy_eV_per_atom": -1.161, "structure_is_from": "Alexandria"}, {"formula": "BaMnN2", "space_group": "Cmce", "share_of_atoms": 0.286, "formation_energy_eV_per_atom": -0.817, "structure_is_from": "the Materials Project"}, {"formula": "BaN2", "space_group": "C2/c", "share_of_atoms": 0.214, "formation_energy_eV_per_atom": -0.68, "structure_is_from": "the Materials Project"}], "energy_above_that_mixture_meV_per_atom": 36}, "structure": {"cell": {"a": 5.916, "b": 5.553, "c": 7.51, "beta": 106.76}, "sites": [["Ba", "2e", 0.2199, 0.25, 0.4321], ["La", "2e", 0.2641, 0.25, 0.9512], ["Mn", "2e", 0.7188, 0.25, 0.8118], ["N", "2e", 0.8818, 0.25, 0.0351], ["N", "2e", 0.9044, 0.25, 0.6779], ["N", "4f", 0.4576, 0.5085, 0.2276]], "relaxed_in": "r²SCAN", "before_relaxation": {"source": "a calculated one from the Alexandria database", "space_group": "P2_1/m", "cell": {"a": 5.965, "b": 5.602, "c": 7.546, "beta": 106.6}, "sites": [["Ba", "2e", 0.2213, 0.25, 0.43], ["La", "2e", 0.2643, 0.25, 0.949], ["Mn", "2e", 0.7217, 0.25, 0.8149], ["N", "2e", 0.8886, 0.25, 0.0382], ["N", "2e", 0.9065, 0.25, 0.6778], ["N", "4f", 0.4568, 0.5078, 0.2222]]}}, "notes_on_the_results": {"notes": ["Through its 8 N, Ba shares faces with 2 La, edges with 4 Ba, 2 La and 3 Mn, and corners with 2 Ba, 4 La and 2 Mn. Through its 8 N, La shares faces with 2 Ba, edges with 2 Ba, 4 La and 4 Mn, and corners with 4 Ba and 2 La. Through its 4 N, Mn shares edges with 3 Ba and 4 La, and corners with 2 Ba.", "The formation energy is relative to bcc Ba, double hcp La, antiferromagnetic δ-Mn (lower in r²SCAN than its usual form) and N₂ molecules.", "No moments survive from a start with parallel spins.", "The band gap is indirect, from a point near k = (0.23, 0.3, −0.18) to Γ. The least direct gap lies at a point near k = (0.15, 0.01, 0.03). Here k is in the reciprocal axes of the conventional cell."]}, "run_times": {"relaxation_and_ground_state": ["The learned potential PET-OMat, first guess at the structure, which DFT may not use (14 atoms): 11 s on 4 vCPUs (AMD EPYC).", "r²SCAN single point, 2 runs (14 atoms): 18 s (160 k-points) and 20 s (36 k-points, spin-polarised) on 4 vCPUs (AMD EPYC).", "r²SCAN relaxation (14 atoms, 36 k-points, 6 steps): 17 s on 4 vCPUs (AMD EPYC).", "r²SCAN single point with band energies (14 atoms, 36 k-points, bands at 99 k-points): 9 s on 16 vCPUs (AMD EPYC).", "r²SCAN single point with band energies, 3 runs (14 atoms, 36 k-points): from 9 s (bands at 12 k-points) to 19 s (bands at 44 k-points) on 4 vCPUs (AMD EPYC), summing to 40 s.", "Together these used 9.5 vCPU-minutes."]}}